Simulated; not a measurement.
{"film": "amorphous Ga–Zn oxide (Ga:Zn = 2:1)", "defect": "a proton", "series": "Protons in whole cells of amorphous In–Ga–Zn oxides, from film to film", "method": "Plane-wave PAW DFT in our DFT code, at the one k-point (¼, ¼, ¼) and at the film's own fixed lattice. r²SCAN found the structures, with the middle of a smooth cutoff at 330 eV in the searches and then at 540 eV. HSE06, DD-PBE0 and HISS are single points at those structures, at 510 eV. DD-PBE0 has 1/ε∞ = 0.313 of exact exchange, by the film's calculated ε∞, and HISS is a double range-separated hybrid. An even number of electrons was relaxed without spin, and then tested for a lower magnetic state in r²SCAN, but not in the hybrids. \"HSE06, relaxed\" has each structure converged again in HSE06. The search alone was at the k-point (½, ½, ½). A site is named by the metals about its O in the perfect film. The proton was relaxed from three starts on every O, and from more on the lower ones, with no anneal of the film. The hydride was relaxed in holes throughout the cell, and again about the lowest. A minimum or a hop wasn't kept if its atoms that move over 0.5 Å are 20 or more, and form a chain across the cell, and so join their own images. A glass can relax for good when it's disturbed. So at low or limiting minima the defect was undone and the film relaxed, and any gain of over 0.05 eV was added back there, and at each minimum that is nearer to that film than to the first. That test can miss a gain, so a low site may still owe some of its depth to one. It can also find a gain that a form hadn't taken, which puts that form too high. At −1, H was also searched throughout the cell as a hydroxyl beside two electrons that metals trap, mostly by drawing two metals together as the O between them made way. That search was at (¼, ¼, ¼), and passed over any form whose undoing left the glass itself lower. Each such form has its own correction for images. It had no hops, so how fast it arises is unknown. Hops between those minima were then tried in rounds, the likeliest to carry the flow first, by nudged elastic bands or from guessed saddles, and each saddle was converged and relaxed down both sides. It gets the lesser of their gains, and lies no lower than either. A converged elastic band also joins its own ends, at its top, and a low one that failed to was run longer, with twice the images. A band can step over a narrow saddle or a gain, or pass through a minimum or a hop that spans the cell, and so may join its ends too low. The search paired only minima whose O lie within 3.5 Å in the perfect film, and tried at most two hops between two O. But the film can shift two O together, so a last stage also allowed pairs whose O lie further apart, and any hop that was guessed to be low. It tried those that were likely to lower the way across, in up to six rounds. The long-range barrier is the top of the lowest way that was found from a site to its own periodic image, over the cell's lowest site, without the zero-point energy. The diffusivity D is that of one defect in equilibrium on the whole periodic network, as the mean of three axes. The search aims at the lowest way in any direction, so D is often that of one channel, which repeats from cell to cell. Rates are from harmonic transition-state theory with quantum modes and no thermal expansion, times Skodje and Truhlar's tunnelling factor for a parabolic barrier. A prefactor is one saddle's rate divided by exp(−barrier/kT), so it includes the zero-point energy, which the barrier leaves out. Every method's rate has r²SCAN's prefactor, in which any other mode within 15 cm⁻¹ of zero counts as 15. The modes are the whole cell's, at the search's settings. A site's share of the time includes its vibrations' free energy, and a rate from the lowest site counts only for that site's share. Only the sites and saddles that matter most were converged at 540 eV, and have their own hybrids and modes. The rest keep the search's energies, moved as those moved on average, though a hybrid can reorder them by a few tenths of an eV. A linear fit of ours, of the hybrids' energies to interatomic distances, then picked any further minima of charge +1 that a hybrid might put under the lowest, and up to three of those were converged too. One was passed over if it lay in another relaxed film, or if its own or a neighbour's undoing showed a gain in r²SCAN, or by that fit one of over half its depth in a hybrid. No value is the fit's. It also picked saddles to converge, where their assumed heights made a hybrid's way across seem too low or too high. A step's free energy is never taken as lower than that of either end. Where unconverged minima more than halved D in that way, the weightiest were converged too. A missed hop would make D too low, and a missed deeper site too high. A real film also has rarer and deeper sites than one cell, and other defects that trap, so fewer defects should move more slowly there. A formation energy has the Fermi level at the same method's conduction edge, with the atoms at rest, counts O from ½O₂ and H from ½H₂, and has Kumagai and Oba's correction for a charge's images, as the mean over the cell's converged structures at that charge. The level is the Fermi level at which the lowest forms that were found at the two charges tie, wherever they lie in the cell. It's counted from that edge, so one in the gap is negative. D at the edge is for the Fermi level at the conduction edge, if the proton freely becomes the cell's lowest hydride or, where that was searched, its lowest hydroxyl beside two trapped electrons, which are assumed not to move. It counts H's own three modes in each. A hydride can in fact hop, which may raise it by several decades where the (+1/−1) level is in the gap, while a lower form at −1 would lower it. In, Ga and Zn count as bonded to O within 2.65, 2.35 and 2.5 Å, and to H within 2.45, 2.2 and 2.25. A bond to O is broken or made if it passes that by 0.15 Å on both sides.", "film's_making": "The film is modelled by 8 cubic, periodic and stoichiometric cells of 168 atoms, with no surface and no hydrogen of their own. A learned potential cooled each from a melt, at 10 K/ps from 1,900 to 700 K, at no pressure. r²SCAN relaxed the cells to zero pressure, though a cube keeps a shear stress of about 1 GPa, and aged them: it put a vacancy (neutral, and +2) or a proton at each O, or a hydride beside each metal atom, relaxed, undid that and relaxed again, and kept any form that was over 0.04 eV lower with no O–O or metal–metal bond. A wider search can still find lower ones. A sputtered or ALD film isn't made so, and its structure may differ.", "known_errors": "In six cells of different compositions, r²SCAN's search went on with more starts at every O and about 70% more hops, but within its limits on which minima it pairs. That moved the barrier by at most 0.04 eV (3%), and D at 300 °C by at most 0.4 of a decade. An anneal by a learned potential, of 32 ps at up to 900 K, then led to a deeper site in two, by 0.12 and 0.18 eV (9 and 15% of the barrier, and about a decade in D), or in all six, by up to 0.5, if changes that span the cell count. In 14 cells the lowest site and the two weightiest saddles were converged again in a cell eight times as large, in r²SCAN at the lower cutoff and with no new search. The heights of 27 saddles moved by 0.12 eV (root mean square; 9% of the mean barrier), and by up to 0.3, while 1 didn't converge. None of those cells was of lowered density. Some of a site's depth in a hybrid may be a gain of the film's that r²SCAN lacks. The remaining tests were of single hops in such films. At the full cutoff and with opposite finite differences, 12 hops' r²SCAN prefactors moved by 0.08 of a decade (root mean square; 20%), but the harmonic approximation itself wasn't tested. At the same structures, 31 r²SCAN barriers differed in VASP by 0.05 eV (root mean square; 6%). Against the RPA at the same structures, 36 barriers of defects with H were on average 12% lower in r²SCAN, and 7 to 8% in HSE06 and DD-PBE0, while HISS's scattered by 12%. For 24 of bare vacancies, the root mean square difference was 5% in HSE06 and DD-PBE0, 10% in r²SCAN and 14% in HISS.", "lab_check": "For H⁺ in crystalline In₂O₃, HSE06's diffusivity at 450 °C was 6 times the measured one, within our bar of 30 times, but its activation energy was 44% (0.21 eV) too high, which misses our bar of 25%. In amorphous InGaZnO₄, HSE06's diffusivity (a geometric mean of eight cells) was off from four measured ones by a factor of 12 (from the logarithms' root mean square), within the bar of 30, being about 12 times too low at 100 °C and 19 times too high at 400. Its activation energy was 54% (0.44 eV) over the slope through those four, which misses the bar of 25%, and the other methods' were 46 to 68% over. The search was widened after the first comparison, in which HSE06 had a factor of 14 and 61%. The four are from one study, by way of a later paper's figure, of films rich in H whose ratio we took to be 1:1:1, and don't lie on one line: deuterium's slope up to 200 °C is 0.89 eV, and H's from 300 °C is 1.29. In crystalline ZnO, where we set no bar as measured slopes disagree, HSE06's diffusivity at 300 °C was about 85 times two measured ones, which traps may lower. Models of films' anneals and transistors' drift that were built on like calculations have missed their tests against measurements.", "cell": {"name": "cell 1", "atoms": "Ga48 Zn24 O96", "side_Å": 12.83, "film's_density_g/cm³": 5.08, "defects_per_cm³": "5e+20"}, "search": "432 relaxations and 382 tried hops (22 of them in the last stage) gave 297 minima and 310 saddles that were kept. Of those, 4 sites and 25 tops were converged at 540 eV and kept, which in r²SCAN at 300 °C have 92% of the defect's time and 79% of the resistance. The main ones are given.", "lowest_sites": [{"site": "O 159 (Ga2Zn2)", "hydrogen": [{"nearest_O_Å": 0.964, "next_O_Å": 2.71, "between_those_O_Å": 2.97, "nearest_O's_metals": "Ga at 1.86 Å (4 O), Zn at 2.05 Å (5 O)", "Bader_charge_e": 0.58}], "film's_change": {"furthest_move": "O by 1.24 Å", "move_over_0.5_Å": "3 O", "bonds_broken": "1 Ga–O and 3 Zn–O", "bonds_made": "1 Ga–O and 2 Zn–O"}, "over_the_lowest_eV": {"r²SCAN": 0.0, "HSE06": 0.0, "DD-PBE0": 0.0, "HISS": 0.0, "HSE06, relaxed": 0.0}, "share_of_the_defect's_time_in_r²SCAN": {"100 °C": "3%", "400 °C": "3%"}}, {"site": "O 118 (GaZn2)", "hydrogen": [{"nearest_O_Å": 0.976, "next_O_Å": 2.24, "between_those_O_Å": 3.15, "nearest_O's_metals": "Ga at 1.92 Å (4 O), Zn at 2.06 Å (5 O), Zn at 2.20 Å (4 O)", "Bader_charge_e": 0.61}], "film's_change": {"furthest_move": "Zn by 0.28 Å"}, "over_the_lowest_eV": {"r²SCAN": 0.02, "HSE06": 0.13, "DD-PBE0": 0.26, "HISS": 0.47, "HSE06, relaxed": 0.13}, "share_of_the_defect's_time_in_r²SCAN": {"100 °C": "89%", "400 °C": "59%"}}], "lowest_way_across_in_r²SCAN": {"steps": 23, "sites": "O 83 (GaZn2), O 156 (GaZn2), O 166 (Ga2Zn), O 121 (GaZn2), O 152 (Ga2Zn), O 73 (Ga2Zn), O 146 (GaZn3), O 90 (Ga2Zn), O 83 (GaZn2), O 117 (GaZn3), O 83 (GaZn2)"}, "limiting_steps": [{"step": "the proton moves to another O", "top": "a saddle", "sites": ["Ga3", "GaZn3"], "H_moves_Å": 1.4, "film's_change": {"furthest_move": "Ga by 0.72 Å", "move_over_0.5_Å": "2 Ga and 2 O", "bonds_broken": "2 Ga–O", "bonds_made": "1 Ga–O"}, "hydrogen": [{"nearest_O_Å": 1.164, "next_O_Å": 1.28, "between_those_O_Å": 2.36, "nearest_O's_metals": "Zn at 1.99 Å (4 O), Zn at 2.07 Å (4 O), Ga at 2.11 Å (5 O), Zn at 2.30 Å (5 O)", "Bader_charge_e": 0.61}], "atoms_within_3.5_Å_of_the_moving_H_xyz": "H 0.00 0.00 0.00; O -0.29 0.34 -1.07; O 0.15 -0.93 0.87; Ga -1.17 -1.52 -0.64; Zn 1.67 0.44 -1.39; Ga 2.00 -0.95 1.22; O -2.38 -0.87 0.61; Ga -1.42 -0.54 2.23; O 2.70 0.43 0.23; Zn -1.39 2.35 -0.80; O 0.26 2.99 0.11; O -0.67 1.02 2.91; Zn -0.74 0.25 -3.09; O -1.69 -1.35 -2.46; O 2.18 -1.19 -2.40", "imaginary_wavenumber_cm⁻¹": 804, "over_the_lowest_site_eV": {"r²SCAN": 1.24, "HSE06": 1.42, "DD-PBE0": 1.61, "HISS": 1.9, "HSE06, relaxed": 1.42}, "prefactor_from_r²SCAN's_lowest_site_THz": {"100 °C": 170000.0, "200 °C": 44000.0, "300 °C": 19000.0, "400 °C": 11000.0}, "share_of_the_network's_resistance_in_r²SCAN": {"100 °C": "34%", "400 °C": "11%"}}, {"step": "the proton moves to another O", "top": "a saddle", "sites": ["Ga2Zn", "Ga2Zn2"], "H_moves_Å": 2.94, "film's_change": {"furthest_move": "Ga by 0.43 Å", "bonds_broken": "1 Ga–O"}, "hydrogen": [{"nearest_O_Å": 1.143, "next_O_Å": 1.29, "between_those_O_Å": 2.42, "nearest_O's_metals": "Ga at 1.91 Å (4 O), Zn at 2.00 Å (4 O), Zn at 2.10 Å (5 O)", "Bader_charge_e": 0.61}], "atoms_within_3.5_Å_of_the_moving_H_xyz": "H 0.00 0.00 0.00; O 0.54 0.70 0.72; O -0.75 -0.87 -0.58; Ga -2.17 0.16 0.08; Zn -0.15 -0.51 2.15; Zn 2.04 1.08 -0.70; Ga -0.11 -0.81 -2.33; O 1.89 -0.79 -1.59; O 0.13 0.99 -2.50; O -2.10 -0.38 1.83; Zn 1.90 -2.12 -0.13; Ga 0.54 2.52 1.30; O -2.13 1.91 -0.55; O 1.03 -2.07 1.80; Ga -1.29 2.09 -2.20", "imaginary_wavenumber_cm⁻¹": 454, "over_the_lowest_site_eV": {"r²SCAN": 1.12, "HSE06": 1.21, "DD-PBE0": 1.32, "HISS": 1.46, "HSE06, relaxed": 1.2}, "prefactor_from_r²SCAN's_lowest_site_THz": {"100 °C": 4500.0, "200 °C": 1700.0, "300 °C": 910.0, "400 °C": 600.0}, "share_of_the_network's_resistance_in_r²SCAN": {"100 °C": "32%", "400 °C": "24%"}}, {"step": "the proton turns on its O", "top": "a saddle", "sites": ["GaZn3"], "H_moves_Å": 0.68, "film's_change": {"furthest_move": "O by 0.48 Å", "bonds_broken": "1 Ga–O", "bonds_made": "1 Zn–O"}, "hydrogen": [{"nearest_O_Å": 0.972, "next_O_Å": 1.97, "between_those_O_Å": 2.65, "nearest_O's_metals": "Zn at 1.99 Å (4 O), Zn at 2.07 Å (4 O), Zn at 2.24 Å (5 O)", "Bader_charge_e": 0.61}], "atoms_within_3.5_Å_of_the_moving_H_xyz": "H 0.00 0.00 0.00; O -0.02 0.07 -0.97; O 0.40 -1.65 1.00; Zn 1.94 -0.07 -1.22; Ga -0.84 -2.14 -0.36; Zn -1.19 1.97 -0.74; O 0.52 2.49 0.27; O -2.09 -1.38 0.79; Ga -1.12 -1.10 2.39; O 2.94 -0.11 0.41; Zn -0.51 -0.29 -2.95; Ga 2.22 -1.53 1.35; O -0.37 0.47 3.04; O -2.80 1.03 -0.95; O -1.35 -1.87 -2.18; O 1.77 1.47 -2.40; Ga -3.39 -0.55 -0.27", "imaginary_wavenumber_cm⁻¹": 182, "over_the_lowest_site_eV": {"r²SCAN": 1.05, "HSE06": 1.21, "DD-PBE0": 1.37, "HISS": 1.6, "HSE06, relaxed": 1.22}, "prefactor_from_r²SCAN's_lowest_site_THz": {"100 °C": 4200.0, "200 °C": 2300.0, "300 °C": 1600.0, "400 °C": 1300.0}, "share_of_the_network's_resistance_in_r²SCAN": {"100 °C": "10%", "400 °C": "6%"}}, {"step": "the proton moves to another O, with its O–H bond whole at the top", "top": "a saddle", "sites": ["GaZn3", "GaZn2"], "H_moves_Å": 1.36, "film's_change": {"furthest_move": "Zn by 1.12 Å", "move_over_0.5_Å": "1 Zn", "bonds_broken": "1 Zn–O", "bonds_made": "1 Zn–O"}, "hydrogen": [{"nearest_O_Å": 1.047, "next_O_Å": 1.49, "between_those_O_Å": 2.48, "nearest_O's_metals": "Ga at 1.90 Å (4 O), Zn at 1.97 Å (4 O), Zn at 2.09 Å (4 O)", "Bader_charge_e": 0.63}], "atoms_within_3.5_Å_of_the_moving_H_xyz": "H 0.00 0.00 0.00; O -0.11 0.76 0.72; O -0.24 -0.66 -1.32; Zn -0.61 1.68 -0.94; Ga 1.61 1.03 1.48; Ga -0.81 -2.23 -0.53; Zn -1.52 -0.25 1.89; O -0.77 -1.96 1.32; O 2.75 1.19 0.01; O 1.98 -0.42 2.48; Zn -1.18 -0.73 -2.98; O 2.58 -2.12 -0.56; O -3.29 -0.12 1.06; O 0.44 2.46 -2.40; O -2.36 1.88 -1.75", "imaginary_wavenumber_cm⁻¹": 115, "over_the_lowest_site_eV": {"r²SCAN": 1.19, "HSE06": 1.21, "DD-PBE0": 1.31, "HISS": 1.5, "HSE06, relaxed": 1.21}, "prefactor_from_r²SCAN's_lowest_site_THz": {"100 °C": 1500.0, "200 °C": 840.0, "300 °C": 570.0, "400 °C": 440.0}, "share_of_the_network's_resistance_in_r²SCAN": {"100 °C": "2%", "400 °C": "2%"}, "sets_the_barrier_in": ["r²SCAN"]}, {"step": "the proton moves to another O", "top": "a saddle", "sites": ["Ga2Zn", "GaZn2"], "H_moves_Å": 0.98, "film's_change": {"furthest_move": "O by 0.81 Å", "move_over_0.5_Å": "1 O and 1 Zn", "bonds_broken": "1 Zn–O", "bonds_made": "2 Zn–O"}, "hydrogen": [{"nearest_O_Å": 1.13, "next_O_Å": 1.28, "between_those_O_Å": 2.41, "nearest_O's_metals": "Ga at 1.87 Å (4 O), Zn at 2.04 Å (4 O), Zn at 2.33 Å (4 O)", "Bader_charge_e": 0.64}], "atoms_within_3.5_Å_of_the_moving_H_xyz": "H 0.00 0.00 0.00; O -0.69 0.48 -0.75; O 0.86 -0.42 0.85; Zn -2.24 -0.04 0.48; Zn 1.20 1.82 -0.80; Ga 2.07 -1.06 -0.40; O 2.61 0.55 -1.06; Ga 1.36 -0.06 2.56; Ga -1.15 0.88 -2.52; O -1.94 -1.82 1.23; O 1.39 -2.20 -1.65; O 0.57 2.97 0.82; O -2.08 1.52 1.83", "imaginary_wavenumber_cm⁻¹": 286, "over_the_lowest_site_eV": {"r²SCAN": 1.12, "HSE06": 1.27, "DD-PBE0": 1.44, "HISS": 1.7, "HSE06, relaxed": 1.27}, "prefactor_from_r²SCAN's_lowest_site_THz": {"100 °C": 93000.0, "200 °C": 26000.0, "300 °C": 12000.0, "400 °C": 7100.0}, "share_of_the_network's_resistance_in_r²SCAN": {"100 °C": "0%", "400 °C": "0%"}, "sets_the_barrier_in": ["HSE06", "HSE06, relaxed"]}, {"step": "the film rearranges about the defect", "top": "a saddle", "sites": ["Ga2Zn"], "H_moves_Å": 0.06, "film's_change": {"furthest_move": "O by 1.37 Å", "move_over_0.5_Å": "2 O", "bonds_broken": "1 Ga–O and 1 Zn–O", "bonds_made": "1 Zn–O"}, "hydrogen": [{"nearest_O_Å": 1.013, "next_O_Å": 1.64, "between_those_O_Å": 2.65, "nearest_O's_metals": "Ga at 1.96 Å (4 O), Ga at 2.01 Å (4 O), Zn at 2.28 Å (5 O)", "Bader_charge_e": 0.61}], "atoms_within_3.5_Å_of_the_moving_H_xyz": "H 0.00 0.00 0.00; O -0.56 0.31 -0.78; O 1.04 -0.44 1.19; Ga 0.71 -0.31 -2.13; Zn -0.83 2.02 0.71; Ga -1.89 -1.16 -1.15; Zn 0.87 -2.29 0.52; Ga -0.32 -0.60 2.48; O -0.48 -2.28 -1.09; O -1.44 0.78 2.08; O 2.10 -1.37 -1.54; O -0.68 -2.36 1.91; O 0.97 2.80 1.01; O 1.88 1.11 -2.24; O -2.83 -1.30 0.47; Ga 2.90 -0.24 1.53; Zn -3.11 0.57 1.14; O 3.31 1.05 0.23", "imaginary_wavenumber_cm⁻¹": 101, "over_the_lowest_site_eV": {"r²SCAN": 1.22, "HSE06": 1.33, "DD-PBE0": 1.43, "HISS": 1.61, "HSE06, relaxed": 1.32}, "prefactor_from_r²SCAN's_lowest_site_THz": {"100 °C": 580.0, "200 °C": 410.0, "300 °C": 320.0, "400 °C": 280.0}, "share_of_the_network's_resistance_in_r²SCAN": {"100 °C": "0%", "400 °C": "0%"}, "sets_the_barrier_in": ["DD-PBE0", "HISS"]}], "long-range_barrier_eV": {"r²SCAN": 1.19, "HSE06": 1.27, "DD-PBE0": 1.43, "HISS": 1.61, "HSE06, relaxed": 1.27}, "its_range_across_methods": {"eV": 0.42, "percent_of_their_mean": 31}, "that_barrier_plus_the_lowest_site's_formation_energy_eV": {"r²SCAN": 0.78, "HSE06": 1.04, "DD-PBE0": 1.64, "HISS": 1.5, "HSE06, relaxed": 1.07}, "level_(+1/−1)_between_the_lowest_forms,_with_H⁻_alone_at_−1,_from_the_conduction_edge_eV": {"r²SCAN": 0.31, "HSE06": 0.1, "DD-PBE0": -0.4, "HISS": -0.16, "HSE06, relaxed": 0.07}, "that_level_with_the_lower_of_H⁻_and_a_hydroxyl_beside_two_trapped_electrons_eV": {"r²SCAN": 0.31, "HSE06": 0.09, "DD-PBE0": -0.41, "HISS": -0.18, "HSE06, relaxed": 0.06}, "methods_agree_on_that_one's_sign": false, "diffusivity": {"100 °C": {"log10_of_D_in_cm²/s": {"r²SCAN": -15.7, "HSE06": -16.1, "DD-PBE0": -17.5, "HISS": -20.2, "HSE06, relaxed": -16.1}, "range_in_decades": 4.6, "log10_of_D_at_the_edge": {"r²SCAN": -15.7, "HSE06": -16.1, "DD-PBE0": -30.1, "HISS": -26.4, "HSE06, relaxed": -16.3}, "proton's_over_deuteron's_in_r²SCAN": 3.0}, "200 °C": {"log10_of_D_in_cm²/s": {"r²SCAN": -12.7, "HSE06": -12.9, "DD-PBE0": -13.8, "HISS": -16.0, "HSE06, relaxed": -12.9}, "range_in_decades": 3.3, "log10_of_D_at_the_edge": {"r²SCAN": -12.7, "HSE06": -13.0, "DD-PBE0": -23.8, "HISS": -20.8, "HSE06, relaxed": -13.0}, "proton's_over_deuteron's_in_r²SCAN": 2.3}, "300 °C": {"log10_of_D_in_cm²/s": {"r²SCAN": -10.8, "DD-PBE0": -11.5, "HISS": -13.2}, "range_in_decades": 2.4, "log10_of_D_at_the_edge": {"r²SCAN": -10.8}, "proton's_over_deuteron's_in_r²SCAN": 1.9}, "400 °C": {"log10_of_D_in_cm²/s": {"r²SCAN": -9.4, "HSE06": -9.5, "DD-PBE0": -9.9, "HISS": -11.2, "HSE06, relaxed": -9.5}, "range_in_decades": 1.8, "log10_of_D_at_the_edge": {"r²SCAN": -9.4, "HSE06": -9.5, "DD-PBE0": -16.8, "HISS": -14.7, "HSE06, relaxed": -9.6}, "proton's_over_deuteron's_in_r²SCAN": 1.7}}, "Arrhenius_fit_of_D": {"activation_energy_eV": {"r²SCAN": 1.04, "HSE06": 1.1, "DD-PBE0": 1.26, "HISS": 1.5, "HSE06, relaxed": 1.1}, "log10_of_D0_in_cm²/s": {"r²SCAN": -1.6, "HSE06": -1.2, "DD-PBE0": -0.4, "HISS": 0.1, "HSE06, relaxed": -1.2}}, "notes": ["The defect was undone at 62 minima of charge +1, and the film gained under 0.05 eV at each."], "run_times": ["rough r²SCAN relaxations of a search, in our DFT code, 39 runs (168 atoms): 22 to 100 s each on 8 vCPUs (AMD EPYC, Intel Xeon).", "rough r²SCAN searches for saddles, from guesses or nudged elastic bands, with their descents, in our DFT code, 120 runs (169 atoms): 24 to 124 s each on one H200.", "rough r²SCAN relaxations of a search, in our DFT code, 29 runs (168 atoms): 7 to 12 s each on one H200.", "rough r²SCAN searches for saddles, from guesses or nudged elastic bands, with their descents, in our DFT code, 22 runs (169 atoms): 117 to 1,141 s each on 8 vCPUs (AMD EPYC, Intel Xeon).", "r²SCAN relaxation and single point, in our DFT code, 4 runs (169 atoms): 11 s each on one H200.", "single points in HSE06, DD-PBE0, HISS, with the search for lower states, in our DFT code, 13 runs (169 atoms): 35 to 62 s each on one H200.", "HSE06 relaxation and single point, in our DFT code, 4 runs (169 atoms): 18 to 20 s each on one H200.", "the whole cell's rough r²SCAN force constants, by finite differences, in our DFT code, 13 runs (169 atoms): 105 to 129 s each on one H200.", "r²SCAN saddle search and single point, in our DFT code, 9 runs (169 atoms): 12 to 19 s each on one H200.", "HSE06 saddle search and single point, in our DFT code, 9 runs (169 atoms): 22 to 28 s each on one H200.", "the molecule H₂ in each method, in our DFT code (2 atoms): 56 s on one H200.", "r²SCAN saddle search and single point, in our DFT code, 15 runs (169 atoms): 170 to 430 s each on 8 vCPUs (AMD EPYC, Intel Xeon).", "single points in HSE06, DD-PBE0, HISS, with the search for lower states, in our DFT code, 16 runs (169 atoms): 39 to 70 s each on one H100.", "HSE06 saddle search and single point, in our DFT code, 15 runs (169 atoms): 24 to 33 s each on one H100.", "the whole cell's rough r²SCAN force constants, by finite differences, in our DFT code, 15 runs (169 atoms): 121 to 158 s each on one H100.", "r²SCAN relaxation and single point, in our DFT code (169 atoms): 147 s on 8 vCPUs (AMD EPYC).", "HSE06 relaxation and single point, in our DFT code (169 atoms): 29 s on one H100."]}